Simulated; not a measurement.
{"property": "binding energies and charge levels of a defect pair", "host": "germanium", "formula": "Ge", "space_group": "Fd-3m", "defect": "N on a site of Ge next to an interstitial F", "symbol": "N_Ge–F_i", "method": "The defects' values and the gaps are calculated by DFT, and not measured. The main ones are the hybrid HSE06's, with r²SCAN's beside them where those were obtained. The program is the DFT code, a plane-wave PAW code, at 420 eV, with one mean-value k-point in each supercell. In every functional the cell is held at r²SCAN's lattice, and the host's sites and the distances between them are r²SCAN's. At each charge r²SCAN relaxed many starts in the small cell (sites, bonds made or broken, spins and random moves), and the best of those in the main cell. HSE06 then relaxed the best few at the charges that might be stable, with further starts where a carrier might settle on one atom. In the main cell the lowest states' energies add r²SCAN's change from that k-point to a 2×2×2 mesh. Charged cells have Kumagai and Oba's correction (Phys. Rev. B 89, 195205), by our own code, with the static permittivity. Band edges are the perfect crystal's in the same functional, a hybrid's from a coarse mesh plus r²SCAN's change to a fine one, and they aren't shifted to the measured gap. As a check of the size, r²SCAN's lowest structures were relaxed again in the large cell. There is no spin–orbit coupling, dispersion term or vibrational energy. Each run's spin is collinear and fixed. Open shells with no net spin were tried only on dangling bonds in a covalent crystal, or where some moments had turned over by themselves. Holes on separate anions were mostly tried only with parallel spins, so their net spin is undecided.", "known_error": "Against 60 measured levels of pairs, most of them in Si and none a deep one in an oxide, this method's HSE06 missed by 0.09 eV on average and by at most 0.42, so close levels or spins may be in the wrong order, and 14 of the 60 came out metastable or at or beyond a band's edge. Against 18 measured binding energies HSE06 missed by 0.21 eV on average and by at most 0.74, nearly always binding too strongly. Other functionals' values weren't checked against measurements. Levels in wide-gap oxides and nitrides are probably less sure, since they move with the share of exact exchange. The large cell moved about 95% of r²SCAN's levels and bindings by 0.09 eV or less, though it tends to move a layered host's further. Searching 61 defects again, with three times the random moves, found a lower state in HSE06 for 5 of them, by 0.2 to 0.5 eV, and at 7 of 183 stable charges.", "definitions": "The two parts are nearest neighbours of their kinds of site, and an interstitial lies beside its partner or on an atom beside it. A binding energy is the separate parts' energy less the pair's, so it's positive where they attract. At a fixed charge the parts share it in the cheapest way that their counted states allow, which may leave a hole (h⁺) or an electron (e⁻) to the crystal. At a given Fermi level each has its own stable charge, and electrons come and go at that level. A neutral defect is the lowest of its neutral state and its charged ones with their carriers given to the crystal, at the band's edge or self-trapped. Each charge has the lowest sites, shape and spin that were found for it, so a level may join states on unlike sites. Levels are thermodynamic. Stable charges, structures and unlabelled values are HSE06's. A level at or just beyond an edge is of a localised state, and may lie inside the real gap, above all where HSE06's is too narrow. Another functional's values are for the same charges, from its own valence band, and may lie outside its own gap. They're left out where no such state was obtained in it, or its lowest isn't counted. A state isn't counted if a carrier has over 30% of its weight spread on the far half of the atoms, so shallow, hydrogen-like levels are missing, and such a donor or acceptor shows as charged across the gap. Nor is one in which the host breaks down at an extreme charge, by joining its anions with more holes than the parts bring or by further atoms leaving their sites, though most that have a milder charge's shape do count, as do most pairs with v_O at +2. Such states weren't searched in full. A state's energy is its cell's less the perfect cell's, with its electrons exchanged at the valence band's top and no reservoir for its atoms. Its nearest atoms are in Å from its middle. An atom's moment is the spin in its share of the cell, which can be a neighbour's dangling bond's. A small v is a vacancy.", "notes_with_values_in_HSE06_unless_they_name_another_method": [], "band_gap_eV": {"HSE06": 0.75, "r2SCAN": 0.35}, "binding_energies": {"at_fixed_charge": [{"reaction": "N_Ge(+1) + F_i(-1) → N_Ge–F_i(0)", "binding_eV": {"HSE06": 1.3, "r2SCAN": 1.25, "r2SCAN_in_the_large_cell": 1.23}}], "by_fermi_level_in_HSE06": [{"fermi_level": "the valence band's top", "reaction": "N_Ge(+1) + F_i(+1) + 2 e⁻ → N_Ge–F_i(0)", "binding_eV": {"HSE06": 1.06}}, {"fermi_level": "mid-gap", "reaction": "N_Ge(0) + F_i(-1) → N_Ge–F_i(0) + e⁻", "binding_eV": {"HSE06": 1.23}}, {"fermi_level": "the conduction band's bottom", "reaction": "N_Ge(-1) + F_i(-1) → N_Ge–F_i(0) + 2 e⁻", "binding_eV": {"HSE06": 0.49}}], "between_neutral_defects_in_HSE06": {"binding_eV": {"HSE06": 1.61}, "with_their_carriers_in_the_crystal": ["F_i(-1)"]}}, "stable_charges_in_HSE06": [0], "charge_transition_levels": [], "parts_alone": {"N_Ge": {"stable_charges_in_HSE06": [1, 0, -1], "charge_transition_levels": [{"transition": "(+1/0)", "above_valence_band_eV": {"HSE06": 0.31, "r2SCAN": 0.06, "r2SCAN_in_the_large_cell": 0.13}, "below_conduction_band_in_HSE06_eV": 0.44}, {"transition": "(0/-1)", "above_valence_band_eV": {"HSE06": 0.38, "r2SCAN": 0.24, "r2SCAN_in_the_large_cell": 0.22}, "below_conduction_band_in_HSE06_eV": 0.37}]}, "F_i": {"stable_charges_in_HSE06": [1, -1], "charge_transition_levels": [{"transition": "(+1/-1)", "above_valence_band_eV": {"HSE06": 0.12, "r2SCAN": -0.09, "r2SCAN_in_the_large_cell": -0.08}, "below_conduction_band_in_HSE06_eV": 0.63}]}}, "states": [{"method": "HSE06, with r²SCAN's change to the finer mesh in its energy", "charge": 2, "stable_for_fermi_levels_eV": null, "net_spin_μB": 0, "structure": "One F lies between the sites, with 2 Ge at 1.86 to 1.99 Å. One N lies on a 4-fold site of Ge, with 4 Ge at 1.99 to 2.18 Å. Those two atoms are 2.75 Å apart. Of the host's other atoms, these have drawn apart: Ge–Ge from 2.46 to 3.74 Å.", "energy_eV": {"HSE06": 3107.392}, "of_which_Kumagai_Oba_correction_eV": 0.225}, {"method": "HSE06, with r²SCAN's change to the finer mesh in its energy", "charge": 1, "stable_for_fermi_levels_eV": null, "net_spin_μB": 1, "structure": "One F lies between the sites, with 2 Ge at 1.87 to 1.98 Å. One N lies 0.67 Å from a 4-fold site of Ge, with 3 Ge at 1.88 to 1.98 Å. Those two atoms are 2.76 Å apart. Of the host's other atoms, these have drawn apart: Ge–Ge from 2.46 to 3.70 Å. Its largest moments, in μB, are 0.50 on Ge.", "energy_eV": {"HSE06": 3107.357}, "of_which_Kumagai_Oba_correction_eV": 0.043}, {"method": "HSE06, with r²SCAN's change to the finer mesh in its energy", "charge": 0, "stable_for_fermi_levels_eV": [0.0, 0.75], "net_spin_μB": 0, "structure": "One N lies between the sites, with 3 Ge at 1.93 to 1.94 Å and 1 F at 2.45 Å. One F lies between the sites, with 1 Ge at 1.78 Å. A 4-fold site of Ge is empty, 1.10 Å from the N and 1.38 Å from the F. Those two atoms are 2.45 Å apart.", "energy_eV": {"HSE06": 3106.631}, "of_which_Kumagai_Oba_correction_eV": 0, "nearest_atoms": ["N -0.83 -0.64 -0.55", "F 0.98 0.64 0.49", "Ge 1.64 1.72 1.74", "Ge -1.52 -1.35 1.10", "Ge -1.51 1.02 -1.27", "Ge 0.84 -1.33 -1.26", "Ge 2.86 3.01 0.10", "Ge 2.81 0.03 3.03", "Ge -3.05 -2.90 0.00", "Ge -3.05 -0.06 -2.83", "Ge -0.22 -2.89 -2.82"], "next_state_found": {"method": "HSE06, with r²SCAN's change to the finer mesh in its energy", "higher_by_eV": {"HSE06": 0.23}, "net_spin_μB": 0, "structure": "One Ge lies between the sites, with 1 N at 1.91 Å, 1 F at 2.53 Å and 5 Ge at 2.53 to 3.25 Å. One N lies 0.74 Å from a 4-fold site of Ge, with 3 Ge at 1.91 Å. One F lies between the sites, with 1 Ge at 1.79 Å. A 4-fold site of Ge is empty, 1.41 Å from the Ge, 2.51 Å from the N and 1.17 Å from the F."}}, {"method": "HSE06, with r²SCAN's change to the finer mesh in its energy", "charge": -1, "stable_for_fermi_levels_eV": null, "net_spin_μB": 1, "structure": "One N lies 0.82 Å from a 4-fold site of Ge, with 3 Ge at 1.91 to 1.97 Å. One F lies between the sites, with 2 Ge at 1.98 to 2.17 Å. Those two atoms are 2.65 Å apart. Its largest moments, in μB, are 0.47 on Ge.", "energy_eV": {"HSE06": 3107.823}, "of_which_Kumagai_Oba_correction_eV": 0.094}, {"method": "HSE06, with r²SCAN's change to the finer mesh in its energy", "charge": -2, "stable_for_fermi_levels_eV": null, "net_spin_μB": 0, "structure": "One F lies between the sites, with 2 Ge at 2.01 to 2.28 Å. One N lies 0.89 Å from a 4-fold site of Ge, with 3 Ge at 1.91 to 1.97 Å. One Ge lies between the sites, with 1 N at 1.92 Å, 6 Ge at 2.56 to 3.24 Å and 1 F at 3.01 Å. A 4-fold site of Ge is empty, 4.04 Å from the F, 2.44 Å from the N and 1.26 Å from the Ge.", "energy_eV": {"HSE06": 3108.704}, "of_which_Kumagai_Oba_correction_eV": 0.316}], "search": {"charges_tried": [-2, -1, 0, 1, 2], "r2SCAN_relaxations_in_the_small_cell": 348, "r2SCAN_relaxations_in_the_main_cell": 35, "HSE06_relaxations": 15}, "host_crystal": {"lattice": "relaxed in r²SCAN", "primitive_cell_Å": ["0.0000 2.8377 -2.8377", "-2.8373 -2.8377 0.0000", "0.0000 2.8377 2.8377"], "atoms_Å": ["Ge -2.1280 0.7094 -2.1283", "Ge -0.7093 2.1283 2.1283"], "static_permittivity_in_r2SCAN_xx_yy_zz": [17.6, 17.6, 17.6], "supercells": {"small": {"atoms": 64, "nearest_image_Å": 11.3}, "main": {"atoms": 216, "nearest_image_Å": 17.0, "matrix": [[3, 6, 3], [3, 0, 3], [3, 0, -3]], "k_point": [0.23, -0.23, -0.25]}, "large": {"atoms": 440, "nearest_image_Å": 23.7}}}, "run_times": ["search of many r²SCAN relaxations, four at a time, in the small cell, 9 runs (64 to 65 atoms): 1,366 to 2,509 s each on 16 vCPUs (AMD EPYC).", "r²SCAN relaxation, in the main cell: 79 s on 32 vCPUs (AMD EPYC).", "r²SCAN relaxation, in the main cell, 35 runs: 7 to 18 s each on one H100.", "HSE06 band edges, in the primitive cell (2 atoms): 10 s on 32 vCPUs (AMD EPYC).", "r²SCAN band edges, in the primitive cell, 2 runs (2 atoms): 6 to 20 s each on 32 vCPUs (AMD EPYC).", "HSE06 relaxation, in the main cell, 16 runs: 16 to 47 s each on one H100.", "r²SCAN single point, in the main cell on 2×2×2 k-points: 239 s on 32 vCPUs (AMD EPYC).", "r²SCAN single point, in the main cell on 2×2×2 k-points, 23 runs: 10 to 20 s each on one H100.", "r²SCAN single point, in the main cell, 11 runs: 5 to 8 s each on one H100.", "r²SCAN relaxation, in the large cell, 2 runs: 14 to 29 s each on one H100."]}